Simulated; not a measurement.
{"title": "F₂ replacing H on (*Ge)₂(*GeH)GeH, on Ge(100)-(2×1), with one H on each dimer atom", "sort": "exchange of an end group", "process": "chemical etching, by neutral molecules or atoms in a vacuum, with no ions, light or solvent", "equation": "(*Ge)₂(*GeH)GeH + F₂(g) → (*Ge)₂(*GeH)GeF + HF(g)", "notation": "A star marks an atom that is bound to the rest of the solid, a dot a dangling bond, and (g) one molecule or atom in the gas.", "surface": "Ge(100)-(2×1), with one H on each dimer atom.", "molecules": ["F₂, fluorine"], "series": [{"series": "A molecule breaks one of a surface atom's bonds (the proton's relay: none; the surface: Ge(100)-(2×1), with one H on each dimer atom; the site: 1; the bond: to H; the atom's end groups: H; the atom's bonds to the solid: 3)", "what_changes": "the etchant", "here": "F₂"}, {"series": "A molecule breaks one of a surface atom's bonds (the etchant: F₂; the proton's relay: none; the atom's end groups: H; the atom's bonds to the solid: 3; the kind of bond: an end group's)", "what_changes": "the surface and its site", "here": "Ge(100)-(2×1), with one H on each dimer atom; site 1; (*Ge)₂(*GeH)GeH; bond to H"}], "method": {"slab": "The slab was cut from the bulk crystal, with 7 atomic layers and an H-capped back. The lowest 2 layers and their H are held. For this record DFT relaxed all but the 32 held atoms of the slab's 80 (Ge₅₆H₂₄), in a periodic cell of 11.31 by 11.31 Å at 90° (1.28 nm²) that is 27.5 Å high. The cell's sides and the held atoms' places were set beforehand, with our DFT code, another plane-wave PAW code.", "dft": "Plane-wave PAW DFT in VASP 6.6.1, with a cutoff of 500 eV, a 2×2 mesh of k-points shifted from Γ by 0.5 and 0.5 of a step, Gaussian smearing of 0.01 eV and a dipole correction. Each gas is one molecule in a box, at the same cutoff. The PAW datasets are VASP's F_GW_new, Ge_GW, Ge_d and H_GW, whose projectors are applied in real space on slabs. Of an element's two, the one with the d shell as valence is for its atoms in the bonds that the search named, those that leave, those bound to N, O or F before the step, and a gas's. Structures were converged on r²SCAN+rVV10's own forces, to 0.03 eV/Å unless a doubt says otherwise, by our optimiser, in which a learned potential only chooses the next point. Each energy is then a single point from a fresh start, with its total moment held at a whole number. Where a closed shell on a slab had orbitals that polarise easily, or a narrow gap, a start with opposed moments was tried too, and a triplet if that won, if the gap was narrow or, in r²SCAN+rVV10, if one atom had filled and empty levels close together. A molecule with a small gap was tried at other total moments. Other methods began from r²SCAN+rVV10's moments, and on a slab kept an open shell's total. The lowest state is given, and that search can miss a lower one. The values in HSE06-D3(BJ), rev-vdW-DF2 and RPBE are such single points on r²SCAN+rVV10's structures, and not those methods' own minima or saddles. RPBE has no dispersion term, so can put a state that dispersion binds, as it does a large adsorbed molecule, far too high. Short launches in RPBE start each run, seed its spins, and print the charges of r²SCAN+rVV10's orbitals, which they then hold still. Their energies and forces, of which VASP can warn, aren't used. HSE06's exact exchange is on VASP's coarser grid (PRECFOCK = Fast), which by an estimate puts about 1% of such cases off by 0.02 to 0.05 eV, or over 10% of a small value.", "search": "Paths were searched with the potential PET-MAD (PET-MAD-S 1.6, learned from r²SCAN without spin), with D3(BJ) added. From 1 choice of reacting atoms it relaxed 80 poses with the bonds half made, tried to climb from 16 of them to saddles, and drove the bonds from 26 other starts, and found 0 paths. The lowest paths, if any, were then tried in DFT. A lower path, or another reaction altogether, may exist. Any barrier between the gas and the path's start wasn't searched for in DFT. Beside those counts, a second search from 40 new starts, with another learned potential, offered DFT no further path. Paths that begin after some other reaction were refused. That was so for 4 of the first search's tries, so another reaction may come first. The lowest product was also sought by a second search, from new starts. The searches for paths gave DFT none of this step. In a further try DFT led the etchant to the bond along 2 open lines, which PET-MAD had helped to choose. On a line, one of the etchant's atoms was held near points 0.2 Å apart while the rest relaxed roughly, and was then let go. Saddles were sought freely from the humps of any line that ended as asked. Of 2 starts, 1 gave the step's new bonds with no other change, and 1 took the etchant to another atom or bond. The path that is given came from that try.", "clusters": "A value “on a cluster” is the slab's in HSE06-D3(BJ), plus the named method's less HSE06-D3(BJ)'s on H10F2Ge4, which is cut from each structure around the reacting atoms, with H on its 8 cut bonds. A gas is its own cluster. Those runs are PySCF's, all-electron and scalar-relativistic (X2C), with density fitting and no counterpoise correction. The functionals are in x2c-TZVPPall with added diffuse functions, and the VV10 and rVV10 terms are evaluated on densities that were converged without them. CCSD(T) is on restricted Hartree–Fock orbitals in x2c-TZVPPall, with a frozen core, and without the empty natural orbitals that MP2 and HSE06 hardly fill. MP2 adds those orbitals and the step to x2c-QZVPPall with diffuse functions, without extrapolating. Whatever the cluster leaves out, such as most of a molecule's binding by dispersion, stays the hybrid's. As a test of the cut, the change from r²SCAN+rVV10 to HSE06-D3(BJ) in the reaction energy differs by 0.02 eV between cluster and slab, or 0% of that value. In six steps of deposition, ωB97M-V's values on a cluster lay a mean 0.07 eV (6%) from its values on the whole slab in our DFT code, mostly binding more, and 0.19 eV (25%) for one adsorption.", "zero_point_terms": "They are harmonic, from the vibrations of 8 atoms at and around the reacting bonds, with all the others held. DFT's are from central differences of 0.03 Å, which soften the turning of an X–H, so that a free H₂'s or HF's reads up to about 200i cm⁻¹. "}, "known_errors": ["Where 17 saddles from the same search were set against experiments, mostly for small molecules on silicon and metals, r²SCAN+rVV10's energy from the gas was off by 0.38 eV on average (70% of their mean size), and too low in 16. Against seven measured activation energies of eliminations from silanes, halodisilanes and germanes in the gas, r²SCAN+rVV10 with zero-point terms was off by 0.18 eV on average (8%), and missed our mark on the changes between like reactions (0.28 eV off, or about 100% of their mean size). On those molecules ωB97M-V (7%) and CCSD(T) (5%) met our marks. The highest step of one atom's removal didn't predict the measured activation energies of eight whole etches of Si and SiO₂, and missed our mark. Three of those, all by halogens or their atoms, had a stage for which no path to a stable product was found, and the other five were off by 0.8 eV on average (about 80%). These checks, and any counts of repeated searches, are from calculations in our DFT code, another code. The quickest 26 of 28 steps that were searched afresh in both codes had the same sort of outcome, though in one a search found only a part of the path. Their r²SCAN+rVV10 barriers and other energies differed by a mean 0.018 eV (under 2%), and by at most 0.05 eV but for two reaction energies (0.13 and 0.28 eV), whose searches probably found different products. The other 2 weren't compared.", "In a random 44 steps with a whole barrier, a harder search from another seed moved that by a mean 0.04 eV (3%), and lowered no highest saddle by over 0.05 eV, but in two it found only a barrier 0.3 or 0.5 eV (5 or 48%) higher. Of eight with a partial or stray path, it lowered one by 1.05 eV (75% of those barriers' mean). Of 11 with no barrier, it gave a saddle in one. ", "Energies are electronic ones, extrapolated to no smearing, with no zero-point, thermal or entropy terms and no spin–orbit coupling. They hold for this slab and coverage, and the slab's size wasn't varied for this case."], "doubts": ["In this step both of the molecule's halves form new bonds. A step in which one atom is taken and the rest escapes as a radical wasn't searched, and may be easier."], "reacting_bonds": {"mechanism_searched": "The reacting Ge atom gains F, and the H atom from which it parts gains F.", "site_and_mechanism": "directly", "bonds_to_form": ["Ge49–F81", "H73–F82"], "bonds_to_break": ["F81–F82", "Ge49–H73"]}, "outcome": "No barrier was found along this path. DFT followed it to the reacted state. It starts 0.10 eV below the reactants apart, with the gas's nearest atom 2.5 Å from one of the surface's. The etchant was led in along one line, and was let go 1.5 Å from the atom at which it was aimed. From any point to a later one the energy rose by no more than 0.01 eV. The step's largest rise is from the path's end to the products apart. A free etchant may well be drawn to another atom first. Only one of the molecule's atoms was led. The molecule's second half reaches its atom only as the structure relaxes, on a stretch where no other spin state was tried. It may well land elsewhere, or escape.", "values": [{"quantity": "barrier from the path's start to its end", "definition": "No saddle was found, in r²SCAN+rVV10. The other methods didn't test that.", "eV": {"r²SCAN+rVV10": 0.0}}, {"quantity": "largest rise", "definition": "Each method's own largest rise from one state to a later one, between the reactants and the products, among the states that it calculated. In r²SCAN+rVV10 it's from the path's end to the products apart.", "eV": {"r²SCAN+rVV10": 0.21, "CCSD(T) on a cluster": 0.16, "HSE06-D3(BJ)": 0.16, "rev-vdW-DF2": 0.17, "RPBE": 0.0, "ωB97M-V on a cluster": 0.17}, "agreement": "The slab's 3 methods with dispersion span 0.05 eV, or 24% of r²SCAN+rVV10's value.", "zero_point_term_to_add_eV": {"r²SCAN+rVV10": -0.04}}, {"quantity": "reaction energy", "definition": "The energy of the products apart less that of the reactants apart. It's negative where the step releases energy. The surface after was relaxed from this path's end, and may not be in its lowest form.", "eV": {"r²SCAN+rVV10": -6.02, "CCSD(T) on a cluster": -6.05, "HSE06-D3(BJ)": -6.03, "rev-vdW-DF2": -5.82, "RPBE": -5.72, "ωB97M-V on a cluster": -6.07}, "agreement": "The slab's 3 methods with dispersion agree on the sign, and span 0.21 eV, or 3% of r²SCAN+rVV10's value. RPBE, without dispersion, has the same sign as r²SCAN+rVV10.", "zero_point_term_to_add_eV": {"r²SCAN+rVV10": 0.05}}, {"quantity": "reaction energy before anything leaves", "definition": "The energy of the path's end less that of the reactants apart.", "eV": {"r²SCAN+rVV10": -6.23, "CCSD(T) on a cluster": -6.2, "HSE06-D3(BJ)": -6.19, "rev-vdW-DF2": -5.99, "RPBE": -5.66, "ωB97M-V on a cluster": -6.24}, "agreement": "The slab's 3 methods with dispersion agree on the sign, and span 0.24 eV, or 4% of r²SCAN+rVV10's value. RPBE, without dispersion, has the same sign as r²SCAN+rVV10.", "zero_point_term_to_add_eV": {"r²SCAN+rVV10": 0.09}}, {"quantity": "desorption energy of what leaves", "definition": "The energy of the products apart less that of the path's end. It includes the surface's relaxation afterwards, and no barrier to it was searched for.", "eV": {"r²SCAN+rVV10": 0.21, "CCSD(T) on a cluster": 0.16, "HSE06-D3(BJ)": 0.16, "rev-vdW-DF2": 0.17, "RPBE": -0.07, "ωB97M-V on a cluster": 0.17}, "agreement": "The slab's 3 methods with dispersion agree on the sign, and span 0.05 eV, or 24% of r²SCAN+rVV10's value. RPBE, without dispersion, has the opposite sign to r²SCAN+rVV10.", "zero_point_term_to_add_eV": {"r²SCAN+rVV10": -0.04}}], "notes": ["A separate search over sites and conformers found no product of this equation alone that lies more than 0.05 eV below this path's."], "states": {"about": "All of these are r²SCAN+rVV10's, unless a key names another method. An atom's number is its place in the cell, and a bonded neighbour is any atom within about 1.3 times the sum of the covalent radii, which at a saddle can be a mere contact. Energies count from the surface before the step, with any arriving gas far away. Stiff vibrations are the harmonic ones above 1300 cm⁻¹, of the atoms around the reacting bonds alone. A slab's gap and edges are those of the whole thin slab at its k-points, surface states and underside included, so they aren't the material's own. Those points omit Γ, so they can overstate even the slab's gap, and serve only to compare states. Where a molecule has no bound empty level, its LUMO is a state of its box. The dipole is the whole cell's, and is positive where its positive end is on top. Bader's charges are left out where their basins were doubtful, and on a slab with covalent bonds between like atoms, where their signs can mislead. Hirshfeld's are on another scale, and are usually several times smaller. ", "in_order": [{"state": "the surface before the step", "is": "a minimum", "lengths_Å": {"Ge49–H73": 1.54}, "stiff_vibrations_per_cm": [2051, 2076], "bonded_neighbours_Å": {"Ge49": "H73 1.54, Ge41 2.45, Ge42 2.45, Ge52 2.50", "H73": "Ge49 1.54"}, "hirshfeld_charges_e": {"Ge49": 0.06, "H73": -0.06}, "gap_eV": {"r²SCAN+rVV10": 1.39, "HSE06-D3(BJ)": 1.74}, "band_edges_from_the_vacuum_eV": {"r²SCAN+rVV10": {"highest_filled": -4.92, "lowest_empty": -3.54}, "HSE06-D3(BJ)": {"highest_filled": -5.11, "lowest_empty": -3.36}}, "dipole_e_Å": -0.02}, {"state": "the arriving gas", "is": "a molecule of F₂", "lengths_Å": {"F81–F82": 1.4}, "bonded_neighbours_Å": {"F81": "F82 1.40", "F82": "F81 1.40"}, "hirshfeld_charges_e": {"F81": 0.0, "F82": 0.0}, "homo_lumo_gap_eV": {"r²SCAN+rVV10": 4.66, "HSE06-D3(BJ)": 7.13}}, {"state": "the path's start", "is": "no minimum, but the outer end of the line along which the etchant was led", "energy_eV": -0.1, "lengths_Å": {"Ge49–F81": 5.32, "H73–F82": 2.51, "F81–F82": 1.45, "Ge49–H73": 1.54}}, {"state": "the path's end", "is": "a minimum", "energy_eV": -6.23, "lengths_Å": {"Ge49–F81": 1.76, "H73–F82": 0.93, "F81–F82": 3.27, "Ge49–H73": 4.81}, "stiff_vibrations_per_cm": [2087, 3805], "bonded_neighbours_Å": {"Ge49": "F81 1.76, Ge42 2.45, Ge41 2.45, Ge52 2.51", "H73": "F82 0.93", "F81": "Ge49 1.76", "F82": "H73 0.93"}, "hirshfeld_charges_e": {"Ge49": 0.19, "H73": 0.16, "F81": -0.25, "F82": -0.18}, "gap_eV": {"r²SCAN+rVV10": 1.39, "HSE06-D3(BJ)": 1.75}, "dipole_e_Å": -0.24}, {"state": "the surface after the step", "is": "a minimum", "lengths_Å": {"Ge49–F81": 1.77}, "stiff_vibrations_per_cm": [2088], "bonded_neighbours_Å": {"Ge49": "F81 1.77, Ge41 2.45, Ge42 2.45, Ge52 2.51", "F81": "Ge49 1.77"}, "hirshfeld_charges_e": {"Ge49": 0.18, "F81": -0.26}, "gap_eV": {"r²SCAN+rVV10": 1.39, "HSE06-D3(BJ)": 1.75}, "band_edges_from_the_vacuum_eV": {"r²SCAN+rVV10": {"highest_filled": -5.22, "lowest_empty": -3.83}, "HSE06-D3(BJ)": {"highest_filled": -5.42, "lowest_empty": -3.67}}, "dipole_e_Å": -0.24}, {"state": "the leaving gas", "is": "a molecule of HF", "lengths_Å": {"H73–F82": 0.92}, "stiff_vibrations_per_cm": [4057], "bonded_neighbours_Å": {"H73": "F82 0.92", "F82": "H73 0.92"}, "hirshfeld_charges_e": {"H73": 0.22, "F82": -0.22}, "homo_lumo_gap_eV": {"r²SCAN+rVV10": 9.71, "HSE06-D3(BJ)": 10.72}}]}, "structures": {"about": "Positions in Å of the reacting groups and the atoms that hold them, with the vacuum along +z. The minima and saddles are r²SCAN+rVV10's. The slab is periodic in its plane, so two bonded atoms may be printed a cell apart.", "the path's start": "Ge41 4.33 4.16 14.02; Ge42 7.15 6.99 14.02; Ge49 6.19 5.13 15.28; Ge52 7.96 3.36 15.29; H73 5.80 5.52 16.72; F81 5.58 4.67 20.55; F82 5.68 4.78 19.11", "the path's end": "Ge41 4.30 4.16 14.02; Ge42 7.16 7.02 14.04; Ge49 6.21 5.11 15.23; Ge52 7.98 3.34 15.29; H73 5.70 9.65 16.74; F81 5.77 5.48 16.90; F82 5.85 8.74 16.61"}, "run_times": ["search for the step's paths with the learned potential PET-MAD and D3(BJ), 2 runs (82 atoms): 777 to 4,371 s each on 16 vCPUs (AMD EPYC).", "starts for a second search with the learned potential PET-MAD and D3(BJ), 2 runs (82 atoms): 279 to 361 s each on 8 vCPUs (AMD EPYC).", "searches for saddles and their ends with a learned potential, and not DFT, 2 runs (82 atoms): 85 to 263 s each on one shared H100.", "search for the lowest product with the learned potential PET-MAD and D3(BJ) (82 atoms): 129 s on 16 vCPUs (AMD EPYC).", "first guesses at the step's saddles with the learned potential PET-MAD and D3(BJ) (82 atoms): 305 s on 16 vCPUs (AMD EPYC).", "relaxations with a learned potential, and not DFT (80 atoms): 24 s on one shared H100.", "checks of the proposed structures with the learned potential PET-MAD and D3(BJ) (82 atoms): 36 s on 8 vCPUs (AMD EPYC).", "search for open lines to the bond with the learned potential PET-MAD and D3(BJ) (82 atoms): 737 s on 16 vCPUs (AMD EPYC).", "single points of a molecule or a capped cluster in HSE06-D3(BJ), ωB97M-V, r²SCAN+rVV10, in a triple-zeta basis, in PySCF, 5 runs (2 to 16 atoms): 6 to 158 s each on 8 vCPUs (AMD EPYC, Intel Xeon).", "CCSD(T) of a molecule or a capped cluster in a triple-zeta basis, with MP2 in a quadruple-zeta one, in PySCF, 3 runs (14 to 16 atoms): 367 to 1,162 s each on 16 vCPUs (AMD EPYC, Intel Xeon).", "CCSD(T) of a molecule or a capped cluster in a triple-zeta basis, with MP2 in a quadruple-zeta one, in PySCF, 2 runs (2 atoms): 6 to 7 s each on 8 vCPUs (AMD EPYC, Intel Xeon)."]}